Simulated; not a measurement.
{"formula": "Ta4Nb3Cr", "space_group": "P4/mmm", "property": "Bader charges", "method": {"name": "r²SCAN, with Bader's analysis of the density", "program": "our DFT code", "known_error": "In our tests on over 100 crystals, our DFT code's and VASP's mean charges of an element differed by 0.01 e in the median, and by about 0.3 e at most, in perchlorates, where our DFT code's match a calculation with all the electrons."}, "notes": ["Sites are numbered by element in the order of the structure's list, and are given only where an element's atoms differ by 0.05 e or more.", "A Bader charge is not an oxidation state: in a salt it's usually smaller, and in an alloy it also counts how the atoms share the space.", "Our own script averages the atoms' charges, and gives any maximum of the density on a bond between two like atoms of a non-metal or metalloid to those atoms.", "Electrons between the atoms, as in an electride, count as an atom's unless the density has a maximum there.", "The values leave out spin–orbit coupling.", "The remaining notes are on the crystal's structure and ground state.", "r²SCAN puts the magnetic metals Cr, Fe and Co too low in energy beside many of their compounds, so one that has been made can seem unstable, most of all where that element is among its competing phases.", "r²SCAN can give a metal moments that are too large, or that the real one lacks, and can choose the wrong order."], "caution": "The crystal's structure or ground state is in some doubt; see the notes after the results.", "structure": {"cell": {"a": 3.239, "c": 13.161}, "sites": [["Ta", "2g", 0, 0, 0.1293], ["Ta", "2g", 0, 0, 0.3865], ["Nb", "1c", 0.5, 0.5, 0], ["Nb", "2h", 0.5, 0.5, 0.2561], ["Cr", "1d", 0.5, 0.5, 0.5]], "relaxed_in": "r²SCAN", "starting_structure": "a calculated one from the Alexandria database"}, "values": {"mean_charges_e": {"Ta": 0.0, "Nb": 0.09, "Cr": -0.26}, "charges_of_unlike_sites_e": {"Ta1": -0.1, "Ta2": 0.1}, "mean_basin_volumes_Å3": {"Ta": 18.2, "Nb": 17.0, "Cr": 14.2}}, "ground_state": {"method": "r²SCAN", "program": "our DFT code", "energy_above_hull_meV_per_atom": 60, "magnetic_order": "antiferromagnetic", "kind_of_order_is_decided_in_this_method": false}, "notes_on_the_results": {"notes": ["The remaining notes are on the crystal's structure and ground state.", "The magnetic order is undecided, since the lowest states are too close to rank with confidence."]}, "run_times": {"this_property": ["Our DFT code, r²SCAN single point with Bader charges (16 atoms, 324 k-points, spin-polarised): 55 s on 16 vCPUs (AMD EPYC)."]}}